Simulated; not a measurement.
{"formula": "KMoF6", "space_group": "Immm", "property": "orbital make-up of the electronic states", "method": {"name": "r²SCAN+U (U = 2.7 eV on Mo), with Löwdin's projections of the states", "program": "our DFT code", "known_error": "In our tests on eleven compounds of Cr to Ni, VASP's U, which acts on other orbitals than our DFT code's, gave the d states 1 to 9 points more of the valence edge, in one made the lowest empty state another band's, and moved the d states' centre up by up to 0.4 eV and the anion's p down by up to 0.6 in the five where those were compared, while another choice of orbitals often changes a share by 10 to 60% of itself."}, "notes": ["Our DFT code projects the states on free atoms' orbitals, made orthogonal by Löwdin's method, and our own script averages over energy, so counts and shares are approximate.", "A shell's centre is the mean energy of the middle 80% of its filled states, over all its element's atoms, and its marks are the means around their 10% and 90% points. Its count includes its share of the bonds, so a formally empty shell has one too.", "What a shell has below the lowest energy that is counted, as in the 2s bands of N, O and F, is left out, so its count can be short.", "Energies are from the valence-band top, and states are counted down to −12 eV, or −17 for K 3p. A shell may have gaps between its marks, so its centre is a mean and needn't be a level. Weight in a distant band can pull a mark far out, and the centre too.", "The U lowers the filled states of the shell that it acts on and raises the empty ones, so these figures depend on its size.", "The shares of the highest filled and the lowest empty state are means over any states that are degenerate with them. Those within 0.3 eV can differ, since a flatter band nearby can outweigh that state.", "The rest of the states lies in shells that aren't named, such as most elements' outer s, or in no orbital, as between the atoms. Most metals' empty p shells aren't projected on, so their neighbours' counts and shares take in part of that weight.", "The remaining notes are on the crystal's structure and ground state.", "The gap in r²SCAN+U may be too narrow, but a U on Mo or W can also open a gap in a crystal that is really a metal.", "r²SCAN+U can choose the wrong magnetic order, or give one to a crystal that really has none.", "A U can give moments to a compound with one d electron that really has none, as it does the metal SrVO₃, and VO₂, whose ions really pair.", "With a U, an order of the d orbitals can distort a crystal far more than it really does."], "caution": "The crystal's structure or ground state is in some doubt; see the notes after the results.", "structure": {"cell": {"a": 6.294, "b": 6.541, "c": 9.042}, "sites": [["K", "2a", 0, 0, 0], ["Mo", "2c", 0.5, 0.5, 0], ["F", "4i", 0, 0, 0.289], ["F", "8n", 0.294, 0.2918, 0]], "relaxed_in": "r²SCAN+U (U = 2.7 eV on Mo)", "starting_structure": "a guess, made by putting other elements into another crystal's structure, and relaxing or resizing it with learned potentials"}, "values": {"filled_shells": {"K 3p": {"electrons_per_atom": 6.0, "centre_eV": -11.48, "lower_mark_eV": -11.5, "upper_mark_eV": -11.4}, "Mo 4d": {"electrons_per_atom": 3.1, "centre_eV": -5.48, "lower_mark_eV": -6.8, "upper_mark_eV": -0.3}, "F 2p": {"electrons_per_atom": 5.5, "centre_eV": -4.28, "lower_mark_eV": -6.2, "upper_mark_eV": -3.2}}, "shares_within_0.3_eV_of_the_valence_band_top_percent": {"Mo 4d": 52, "F 2p": 45, "the rest": 4}, "shares_within_0.3_eV_of_the_conduction_band_bottom_percent": {"Mo 4d": 67, "F 2p": 28, "the rest": 6}, "shares_of_the_highest_filled_state_percent": {"Mo 4d": 52, "F 2p": 45, "the rest": 3}, "shares_of_the_lowest_empty_state_percent": {"Mo 4d": 64, "F 2p": 27, "the rest": 9}, "other_spins_edge_below_the_valence_band_top_eV": 2.98, "other_spins_edge_above_the_conduction_band_bottom_eV": 0.53, "top_and_bottom_have_opposite_spins": false}, "ground_state": {"method": "r²SCAN+U", "program": "our DFT code", "energy_above_hull_meV_per_atom": 20, "magnetic_order": "ferromagnetic", "kind_of_order_is_decided_in_this_method": false}, "notes_on_the_results": {"notes": ["The highest energy at which K 3p holds most of the states is −11.44 eV, and the next band begins 4.40 eV above that.", "The remaining notes are on the crystal's structure and ground state.", "The crystal's relaxation began in space group Fm-3m with 8 atoms in the primitive cell, and didn't keep that symmetry.", "The crystal lies 20 meV per atom above another structure of this formula, one built by analogy with a form of KCrF₆, in space group P-1.", "The magnetic order is undecided, since the lowest states are too close to rank with confidence.", "The electrons with a U may settle in several states, and this is the lowest that a search found in this cell."]}, "run_times": {"this_property": ["Our DFT code, r²SCAN+U single point with density of states (8 atoms, 5×5×5 k-mesh, 11×11×11 k-mesh for the density of states, spin-polarised): 23 s on 16 vCPUs (AMD EPYC)."]}}